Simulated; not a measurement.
{"formula": "TaNbAu", "space_group": "P2_1/m", "property": "plasma frequency and Fermi velocity", "method": {"name": "r²SCAN", "program": "The DFT code and BoltzTraP2 26.3.1", "known_error": "In our tests on 28 metals, its plasma frequencies missed the measured ones by 13% in the median and were mostly too high, most of all in the magnets Fe and FeSn, at 1.7 and 2.6 times the measured."}, "notes": ["BoltzTraP2 interpolated the bands from 1469 irreducible k-points. The sums over the Fermi surface are at 300 K, without spin–orbit coupling. The plasma frequency is Drude's, unscreened. All electrons are taken to have one mean free path λ, which isn't calculated. Correlations that make electrons heavier are left out."], "structure": {"cell": {"a": 2.803, "b": 4.763, "c": 7.949, "beta": 94.43}, "sites": [["Ta", "2e", 0.1901, 0.25, 0.0682], ["Nb", "2e", 0.5069, 0.25, 0.735], ["Au", "2e", 0.9312, 0.25, 0.4015]], "relaxed_in": "r²SCAN", "starting_structure": "a calculated one from the Alexandria database"}, "values": {"plasma_frequency_eV": 3.82, "rms_fermi_velocity_1e5_m_per_s": 3.87, "resistivity_times_mean_free_path_1e-16_ohm_m2": 14.1, "lowest_plasma_frequency_eV": 2.96, "highest_plasma_frequency_eV": 4.61, "resistivity_times_mean_free_path_along_best_axis_1e-16_ohm_m2": 9.9, "resistivity_times_mean_free_path_along_worst_axis_1e-16_ohm_m2": 22.9}, "ground_state": {"method": "r²SCAN", "program": "dft", "energy_above_hull_meV_per_atom": 29, "magnetic_order": "none"}, "notes_on_the_results": {"notes": ["The plasma frequency is 4.61 eV at 4° from a, 3.72 along b and 2.96 at 4° from the normal to the ab plane, with a root mean square of 3.82. On their own k-mesh, these sums have 0.66 states per eV and atom at the Fermi level.", "The resistivity times λ is 9.90 × 10⁻¹⁶ Ω m² at 5° from a, 14.6 along b and 22.9 at 5° from the normal to the ab plane, with a harmonic mean of 14.1."]}, "run_times": {"this_property": ["r²SCAN single point with band energies (6 atoms, 384 k-points, bands at 207 k-points): 19 s on 4 vCPUs (AMD EPYC).", "r²SCAN single point with band energies, 4 runs (6 atoms, 384 k-points): from 7 s (bands at 515 k-points) to 17 s (bands at 1,469 k-points) on 16 vCPUs (AMD EPYC), summing to 50 s.", "BoltzTraP2, band interpolation and Boltzmann transport, 3 runs (6 atoms, 6 bands): from 4 s (207 irreducible k-points) to 12 s (1,469 irreducible k-points) on 4 vCPUs (AMD EPYC), summing to 21 s.", "Together these used 16 vCPU-minutes."]}}